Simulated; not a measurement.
{"formula": "Ca4Ag2AuZn", "space_group": "R-3m", "property": "relaxed structure and formation energy", "method": {"name": "r²SCAN", "program": "dft", "known_error": "On alloys and other crystals with few anions or none in our tests, it missed measured formation enthalpies by 0.05 eV per atom and volumes by 1.5% on average. Its competing phases and elements may have used any of our builds. Put on one zero, their energies agreed within 0.13 meV per atom in nine of ten, but about one magnetic run in fifty ended in another state."}, "notes": ["A learned potential took the relaxation's first steps, and DFT finished it. No distortion of lower symmetry was looked for, except any that an order of spins or orbitals brings, so the crystal may be unstable against one.", "The values with spin–orbit coupling rest on a further run, with no atom moved. All the others leave it out.", "The hull is built from a list of measured and predicted phases of these elements, in the same method. Most of those were relaxed by a learned potential and then loosely by DFT, which in a few left the potential's cell as it was.", "In our tests the cohesive energies of 22 transition metals missed by 0.4 eV per atom on average, and a compound carries its elements' errors in proportion.", "The states at the Fermi level are averaged over about 0.1 eV.", "A label such as Ca1 counts that element's sites, in the structure's order.", "The formation energy is relative to fcc Ca, fcc Ag, fcc Au and hcp Zn.", "Our list of phases has no other structure of this formula, so none was compared."], "values": {"formation_energy_eV_per_atom": -0.396, "energy_above_hull_meV_per_atom": 50, "cohesive_energy_eV_per_atom": 2.77, "band_gap_eV": 0.0, "states_at_fermi_level_per_eV_per_atom": 0.75, "unenhanced_sommerfeld_coefficient_mJ_per_K2_per_mol_of_atoms": 1.77, "density_g_per_cm3": 5.43, "volume_Å3_per_atom": 24.39, "magnetic_order": "none", "formation_energy_with_spin_orbit_eV_per_atom": -0.4, "band_gap_with_spin_orbit_eV": 0.0, "states_at_fermi_level_with_spin_orbit_per_eV_per_atom": 0.71, "dimensions_of_bonding": 3, "is_polar": false, "nearest_neighbours_Å": {"Ca–Au": 3.11, "Ca–Ag": 3.12, "Ca–Zn": 3.18}, "neighbours": {"Ca1": "1 Au at 3.11 Å, 4 Ag (3 at 3.12 and 1 at 3.13 Å), 3 Zn at 3.18 Å and 6 Ca (3 at 3.65 and 3 at 3.71 Å)", "Ca2": "3 Au at 3.15 Å, 4 Ag (1 at 3.20 and 3 at 3.21 Å), 1 Zn at 3.21 Å and 6 Ca (3 at 3.60 and 3 at 3.65 Å)", "Ag": "8 Ca at 3.12 to 3.21 Å, 3 Zn at 3.61 Å and 3 Au at 3.70 Å", "Au": "8 Ca (2 at 3.11 and 6 at 3.15 Å) and 6 Ag at 3.70 Å", "Zn": "8 Ca (6 at 3.18 and 2 at 3.21 Å)"}, "lowest_mixture_of_other_formulas": [{"formula": "CaAg", "space_group": "Cmcm", "share_of_atoms": 0.5, "formation_energy_eV_per_atom": -0.306, "structure_is_from": "the Materials Project"}, {"formula": "Ca3Au2", "space_group": "R-3", "share_of_atoms": 0.312, "formation_energy_eV_per_atom": -0.747, "structure_is_by_analogy": true}, {"formula": "CaZn2", "space_group": "Imma", "share_of_atoms": 0.188, "formation_energy_eV_per_atom": -0.318, "structure_is_from": "the Materials Project"}], "energy_above_that_mixture_meV_per_atom": 50}, "structure": {"cell": {"a": 5.169, "c": 25.296}, "sites": [["Ca", "6c", 0, 0, 0.123], ["Ca", "6c", 0, 0, 0.3732], ["Ag", "6c", 0, 0, 0.2468], ["Au", "3a", 0, 0, 0], ["Zn", "3b", 0, 0, 0.5]], "relaxed_in": "r²SCAN", "before_relaxation": {"source": "a calculated one from the Alexandria database", "space_group": "R-3m", "cell": {"a": 5.197, "c": 25.629}, "sites": [["Ca", "6c", 0, 0, 0.1231], ["Ca", "6c", 0, 0, 0.3732], ["Ag", "6c", 0, 0, 0.2469], ["Au", "3a", 0, 0, 0], ["Zn", "3b", 0, 0, 0.5]]}}, "notes_on_the_results": {"notes": ["No lower state came from starting with parallel spins."]}, "run_times": {"relaxation_and_ground_state": ["The learned potential PET-MAD, first guess at the structure, which DFT may not use (8 atoms): 11 s on 4 vCPUs (Intel Xeon).", "r²SCAN single point, 5 runs (8 atoms): from 7 s (196 k-points, light settings) to 15 s (500 k-points) on 4 vCPUs (Intel Xeon), summing to 58 s.", "r²SCAN relaxation (8 atoms, 196 k-points, 4 steps): 14 s on 4 vCPUs (Intel Xeon).", "r²SCAN single point with band energies (8 atoms, 256 k-points, bands at 150 k-points): 7 s on 16 vCPUs (AMD EPYC).", "r²SCAN single point with density of states (8 atoms, 108 k-points, 864-point k-mesh for the density of states): 16 s on 4 vCPUs (Intel Xeon).", "r²SCAN+SOC single point with density of states (8 atoms, 108 k-points, 864-point k-mesh for the density of states): 17 s on 16 vCPUs (AMD EPYC).", "Together these used 13 vCPU-minutes."]}}